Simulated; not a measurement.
{"formula": "C12H12Br4N2O4", "space_group": "C2/c", "property": "relaxed structure and formation energy", "method": {"name": "r²SCAN+rVV10", "program": "dft", "known_error": "On molecular and organic crystals with hydrogen in our tests, none with a Hubbard U, it put 14 formation energies 0.1 eV per atom below their measured enthalpies, and made volumes 5% too small, on average. Its competing phases and elements may have used any of our builds. Put on one zero, their energies agreed within 0.13 meV per atom in nine of ten, but about one magnetic run in fifty ended in another state."}, "notes": ["A learned potential took the relaxation's first steps, and DFT finished it. No distortion of lower symmetry was looked for, except any that an order of spins or orbitals brings, so the crystal may be unstable against one.", "The hull is built from a list of measured and predicted phases of these elements, in the same method. Most of those were relaxed by a learned potential and then loosely by DFT, which in a few left the potential's cell as it was.", "The formation energy leaves out zero-point energy, which matters with so much hydrogen.", "The cohesive energy is relative to free atoms, and not to free molecules.", "An organic compound can lie far above the hull and still keep, since its bonds change only over high barriers.", "The groups are judged by their atoms' distances, and leave out bonds to metals.", "A label such as C1 counts that element's sites, in the structure's order.", "The formation energy is relative to graphite, H₂ molecules, O₂ molecules, N₂ molecules and solid Br₂.", "Our list of phases has no other structure of this formula, so none was compared.", "In a crystal of molecules, the gap in r²SCAN+rVV10 was typically 35 to 45% narrower than by G₀W₀ in our tests."], "structure": {"cell": {"a": 21.634, "b": 6.213, "c": 12.705, "beta": 116.03}, "sites": [["C", "8f", 0.0322, 0.0235, 0.2446], ["C", "8f", 0.046, 0.0985, 0.6713], ["C", "8f", 0.1124, 0.1137, 0.6617], ["C", "8f", 0.179, 0.444, 0.6813], ["C", "8f", 0.1902, 0.2848, 0.855], ["C", "8f", 0.241, 0.4724, 0.881], ["H", "8f", 0.1023, 0.1373, 0.5704], ["H", "8f", 0.1416, 0.0357, 0.194], ["H", "8f", 0.1555, 0.3053, 0.8959], ["H", "8f", 0.2172, 0.1309, 0.8819], ["H", "8f", 0.2056, 0.0815, 0.0777], ["H", "8f", 0.2334, 0.4011, 0.4336], ["O", "8f", 0.1636, 0.4795, 0.5785], ["O", "8f", 0.2274, 0.4373, 0.268], ["N", "8f", 0.1533, 0.2936, 0.7282], ["Br", "8f", 0.024, 0.2879, 0.9278], ["Br", "8f", 0.0978, 0.2217, 0.3489]], "relaxed_in": "r²SCAN+rVV10", "before_relaxation": {"source": "a measured one from the Crystallography Open Database", "space_group": "C2/c", "cell": {"a": 22.162, "b": 6.331, "c": 12.776, "beta": 113.89}, "sites": [["C", "8f", 0.032, 0.0138, 0.246], ["C", "8f", 0.05, 0.1015, 0.6783], ["C", "8f", 0.1151, 0.1064, 0.669], ["C", "8f", 0.1774, 0.4313, 0.6794], ["C", "8f", 0.1868, 0.2907, 0.8524], ["C", "8f", 0.2338, 0.475, 0.8712], ["H", "8f", 0.1079, 0.1145, 0.589], ["H", "8f", 0.139, 0.023, 0.2004], ["H", "8f", 0.156, 0.3163, 0.8875], ["H", "8f", 0.2105, 0.1603, 0.8824], ["H", "8f", 0.2208, 0.0717, 0.0905], ["H", "8f", 0.2255, 0.417, 0.4176], ["O", "8f", 0.1637, 0.4567, 0.5796], ["O", "8f", 0.2217, 0.4452, 0.2605], ["N", "8f", 0.1538, 0.2854, 0.7298], ["Br", "8f", 0.0142, 0.2908, 0.9203], ["Br", "8f", 0.0923, 0.2095, 0.3505]]}}, "values": {"formation_energy_eV_per_atom": -0.231, "energy_above_hull_meV_per_atom": 307, "cohesive_energy_eV_per_atom": 4.57, "band_gap_eV": 3.61, "gap_is_direct": false, "least_direct_gap_eV": 3.71, "density_g_per_cm3": 2.46, "volume_Å3_per_atom": 11.28, "magnetic_order": "none", "covalent_groups_of_non_metals_per_formula_unit": {"C12H12Br4N2O4": 1}, "dimensions_of_bonding": 0, "is_polar": false, "nearest_neighbours_Å": {"C–H": 1.09, "C–O": 1.22, "C–C": 1.33, "C–N": 1.35, "C–Br": 1.89}, "neighbours": {"C1": "2 C at 1.33 and 1.46 Å (126° apart) and 1 Br at 1.91 Å", "C2": "2 C at 1.33 and 1.50 Å (128° apart) and 1 Br at 1.89 Å", "C3 and C5": "2 H at 1.09 to 1.10 Å (109 to 110° apart), 1 N at 1.45 Å and 1 C at 1.50 to 1.53 Å (N–C–C 102 to 111°)", "C4": "2 O at 1.22 and 1.36 Å and 1 N at 1.35 Å", "C6": "2 H at 1.09 Å (110° apart), 1 O at 1.45 Å and 1 C at 1.53 Å (O–C–C 105°)", "H1, H2, H3, H4, H5 and H6": "1 C at 1.09 to 1.10 Å", "O1": "1 C at 1.22 Å", "O2": "2 C at 1.36 and 1.45 Å (110° apart)", "N": "3 C (1 at 1.35 and 2 at 1.45 Å)", "Br1 and Br2": "1 C at 1.89 to 1.91 Å"}, "lowest_mixture_of_other_formulas": [{"formula": "C", "share_of_atoms": 0.314}, {"formula": "NH4Br", "space_group": "P-43m", "share_of_atoms": 0.294, "formation_energy_eV_per_atom": -0.6, "structure_is_from": "the Materials Project"}, {"formula": "(H3O)Br", "space_group": "R3m", "share_of_atoms": 0.196, "formation_energy_eV_per_atom": -0.827, "structure_is_from": "the Materials Project"}, {"formula": "CO2", "space_group": "Pa-3", "share_of_atoms": 0.118, "formation_energy_eV_per_atom": -1.384, "structure_is_from": "the Materials Project"}, {"formula": "NH4Br3", "space_group": "Pnma", "share_of_atoms": 0.078, "formation_energy_eV_per_atom": -0.467, "structure_is_by_analogy": true}], "energy_above_that_mixture_meV_per_atom": 307}, "measured": ["Measured at 297 K: a = 22.162 Å, b = 6.331 Å, c = 12.776 Å and β = 113.89° (Piron et al., Journal of Organic Chemistry, 2009; COD 4025077). The relaxed volume is 6.4% smaller. In the measured cell, the relaxed fractional coordinates put every atom but H within 0.20 Å of its measured place, and every H within 0.32 Å. A measured place of H is often rough, above all where it was found with X-rays, which hardly see H and put it too near the atom that it is bonded to."], "notes_on_the_results": {"notes": ["Its volume ends 6% smaller than in the measured structure from which it began. The calculation leaves out thermal and zero-point expansion.", "The strongest bonds, judged by their lengths, form separate C₁₂H₁₂O₄N₂Br₄ groups, and the shortest contact between those is H–H at 2.41 Å. Between atoms other than H it is O–N at 2.93 Å.", "No moments survive from a start with parallel spins.", "The band gap is indirect, from Γ to a point near k = (0, 0.55, 0). The least direct gap lies at a point near k = (0.11, 0, −0.17). Here k is in the reciprocal axes of the conventional cell."]}, "run_times": {"relaxation_and_ground_state": ["The learned potential PET-MAD, first guess at the structure, which DFT may not use (68 atoms): 18 s on 4 vCPUs (Intel Xeon).", "r²SCAN+rVV10 single point (68 atoms, 16 k-points, spin-polarised): 12 s on 16 vCPUs (AMD EPYC).", "r²SCAN+rVV10 relaxation, 2 runs (68 atoms): 17 s (60 k-points, 2 steps) and 29 s (16 k-points, 15 steps) on 16 vCPUs (AMD EPYC).", "r²SCAN+rVV10 single point with band energies, 3 runs (68 atoms, 16 k-points): from 9 s (bands at 15 k-points) to 27 s (bands at 10 k-points) on 16 vCPUs, summing to 58 s.", "Together these used 32 vCPU-minutes."]}}